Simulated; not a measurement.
{"material": "amorphous Sc₀.₆Ti₀.₄O₁.₇ on Ge", "family": "amorphous insulators on silicon, germanium and other cubic channels", "design": {"channel": "Ge", "host": "Sc", "guest": "Ti", "share": 0.4, "nitrogen": 0}, "what": "one cell of amorphous Sc₀.₆Ti₀.₄O₁.₇", "formula": "Sc24Ti16O68", "method": "Quenched from the melt with the learned potential PET-MAD, which also gave the vibrations, and relaxed with its cell in r²SCAN (our DFT code). The gap with vibrations is from one snapshot, so its difference from the gap at rest is noisy. A gap is at Γ. It passes over one filled level for every 20 anions, and up to as many empty ones that are spread over fewer than ten atoms. The optical permittivity is from r²SCAN in VASP.", "check_against_measurements": {"summary": "This method failed its check, against internal photoemission from one group on 12 channels and photoemission from seven groups on silicon. Between channels, a change in the insulator's conduction edge over the channel's valence edge was 0.68 eV off (root mean square), where 0.5 was allowed and predicting no change gives 0.70. A change of insulator was 0.69 eV off for electrons, against 0.64, and 0.87 for holes, against 0.92. Without silica, both were about twice as far off as predicting no change. Against internal photoemission, the conduction edges of insulators other than silica lay 0.5 eV too low on silicon, on average, and 0.5 eV too high on germanium. Barriers for holes were 0.7 eV too high on average, and Al₂O₃'s and HfO₂'s on silicon 0.9 to 2.3 eV too high. Nine of the alloy channels weren't compared, SiGe among them. The channel's gap, which the barrier for electrons subtracts, is unchecked, as are the density, the permittivity and the bonds.", "properties": {}}, "caveats": ["By our own rule, a cell is partly crystallised if its cations' strongest Bragg peak is over half a perfect crystal's. Glassy ones have 0.15 to 0.4 of it, and some lie between.", "The hybrid's gaps of these glasses can miss those of real films by about 2 eV either way. Silica's is 9.9 eV against a measured 8.9 (Afanas'ev and Stesmans, 2000)."], "quench_ps": 14.7, "partly_crystallised": false, "density_g_cm3": 3.464, "optical_permittivity_zz": 4.215, "gap_ev": {"r2scan": 3.727, "hse06": 4.957, "dielectric_dependent_pbe0": 5.602, "dielectric_dependent_pbe0_with_vibrations": 5.269}, "cations": {"Sc": {"anions_around": 5.917, "median_bond_angstrom": 2.115}, "Ti": {"anions_around": 5.312, "median_bond_angstrom": 1.909}}, "largest_force_left_ev_angstrom": 0.041, "structure_from_learned_potential": {"lattice_angstrom": [[11.209, 0.0, 0.0], [0.0, 11.209, 0.0], [0.0, 0.0, 11.209]], "sites_fractional": [["O", 0.1689, 0.9864, 0.6392], ["O", 0.5755, 0.3304, 0.0934], ["Sc", 0.4676, 0.1823, 0.1061], ["O", 0.3475, 0.1232, 0.7658], ["O", 0.0271, 0.9299, 0.4202], ["O", 0.4047, 0.2803, 0.251], ["O", 0.1263, 0.3231, 0.8997], ["O", 0.9098, 0.1639, 0.9614], ["O", 0.8091, 0.8407, 0.3472], ["Sc", 0.8792, 0.0027, 0.5006], ["O", 0.4333, 0.7912, 0.7203], ["Ti", 0.116, 0.7986, 0.3593], ["O", 0.2628, 0.9034, 0.8295], ["Ti", 0.9381, 0.4652, 0.1141], ["O", 0.2264, 0.1656, 0.3192], ["Ti", 0.9164, 0.2683, 0.5502], ["O", 0.023, 0.8522, 0.8697], ["Ti", 0.0673, 0.5017, 0.3969], ["Ti", 0.7032, 0.4871, 0.4871], ["O", 0.9949, 0.6813, 0.4205], ["O", 0.0085, 0.1462, 0.4983], ["O", 0.8012, 0.9511, 0.1257], ["Ti", 0.3007, 0.6306, 0.174], ["Sc", 0.327, 0.755, 0.8994], ["Ti", 0.3967, 0.1887, 0.4086], ["Sc", 0.2917, 0.6085, 0.4551], ["O", 0.0441, 0.5273, 0.7384], ["O", 0.8098, 0.3834, 0.0893], ["Ti", 0.1172, 0.9767, 0.796], ["O", 0.3952, 0.5815, 0.9041], ["Sc", 0.7222, 0.0486, 0.0081], ["Sc", 0.4957, 0.8987, 0.0954], ["Ti", 0.2795, 0.2263, 0.8749], ["Sc", 0.4401, 0.3916, 0.6566], ["Sc", 0.2216, 0.33, 0.207], ["O", 0.2364, 0.7766, 0.469], ["O", 0.5534, 0.2448, 0.6903], ["O", 0.357, 0.7594, 0.0872], ["O", 0.0666, 0.0651, 0.1311], ["Sc", 0.1597, 0.0478, 0.4642], ["O", 0.5498, 0.1304, 0.3991], ["O", 0.1798, 0.666, 0.9357], ["Ti", 0.9906, 0.4073, 0.819], ["Sc", 0.6235, 0.1094, 0.5612], ["O", 0.5618, 0.5823, 0.1372], ["O", 0.317, 0.3704, 0.796], ["O", 0.956, 0.0105, 0.7317], ["Sc", 0.996, 0.6836, 0.9594], ["Sc", 0.5904, 0.8734, 0.8009], ["O", 0.0145, 0.8054, 0.2137], ["Sc", 0.9377, 0.9658, 0.2326], ["O", 0.5855, 0.4683, 0.3753], ["O", 0.8272, 0.4224, 0.8326], ["Sc", 0.3477, 0.9656, 0.6658], ["O", 0.543, 0.7727, 0.9494], ["O", 0.8933, 0.8197, 0.6119], ["O", 0.9603, 0.2746, 0.7117], ["O", 0.8868, 0.631, 0.0919], ["Ti", 0.2241, 0.0547, 0.1919], ["Sc", 0.9904, 0.6466, 0.6041], ["O", 0.1394, 0.5673, 0.5328], ["O", 0.7692, 0.3457, 0.4964], ["O", 0.9534, 0.5081, 0.2727], ["O", 0.8326, 0.0716, 0.3415], ["O", 0.0253, 0.5008, 0.9698], ["O", 0.2069, 0.4395, 0.347], ["Sc", 0.6973, 0.3598, 0.9606], ["Sc", 0.8853, 0.689, 0.268], ["O", 0.8723, 0.6935, 0.8222], ["O", 0.9976, 0.3901, 0.4866], ["O", 0.8236, 0.583, 0.5871], ["O", 0.2829, 0.4788, 0.1016], ["O", 0.3698, 0.0191, 0.1282], ["Sc", 0.6833, 0.9816, 0.2997], ["O", 0.1811, 0.6577, 0.2722], ["Sc", 0.5097, 0.4258, 0.2249], ["Sc", 0.8507, 0.1455, 0.7845], ["O", 0.6865, 0.1904, 0.8817], ["Sc", 0.2262, 0.4921, 0.9223], ["O", 0.7609, 0.9466, 0.8413], ["Sc", 0.7488, 0.5723, 0.7551], ["O", 0.0506, 0.3226, 0.1331], ["O", 0.6051, 0.5088, 0.633], ["O", 0.4026, 0.598, 0.2987], ["O", 0.6008, 0.0646, 0.1455], ["Ti", 0.0573, 0.1962, 0.021], ["O", 0.3864, 0.5648, 0.6041], ["O", 0.5713, 0.8361, 0.2414], ["Ti", 0.5116, 0.6708, 0.6294], ["O", 0.6603, 0.7331, 0.7015], ["O", 0.3921, 0.3082, 0.5099], ["O", 0.2076, 0.9357, 0.2937], ["O", 0.5493, 0.7238, 0.4852], ["Ti", 0.5347, 0.6123, 0.9806], ["O", 0.7943, 0.1413, 0.6092], ["O", 0.441, 0.2276, 0.933], ["Sc", 0.7443, 0.7703, 0.5052], ["O", 0.6941, 0.9506, 0.5058], ["O", 0.739, 0.6276, 0.3775], ["Sc", 0.5746, 0.6707, 0.3061], ["O", 0.6342, 0.5226, 0.8947], ["O", 0.2497, 0.2084, 0.065], ["O", 0.5494, 0.0021, 0.9302], ["Ti", 0.8837, 0.8589, 0.7755], ["O", 0.1403, 0.1081, 0.8862], ["O", 0.3411, 0.0609, 0.5031], ["Ti", 0.5218, 0.1424, 0.8143], ["O", 0.5362, 0.0122, 0.694]]}, "structure_after_r2scan": {"lattice_angstrom": [[11.517, 0.006, 0.084], [0.006, 11.229, 0.297], [0.084, 0.297, 10.88]], "sites_fractional": [["O", 0.1717, 0.0083, 0.6454], ["O", 0.6036, 0.2824, 0.109], ["Sc", 0.4618, 0.1723, 0.105], ["O", 0.3559, 0.1222, 0.7656], ["O", 0.0149, 0.9419, 0.4093], ["O", 0.4049, 0.2874, 0.2426], ["O", 0.1351, 0.3236, 0.8888], ["O", 0.9243, 0.2147, 0.9431], ["O", 0.8102, 0.8341, 0.3395], ["Sc", 0.8713, 0.012, 0.4912], ["O", 0.4346, 0.7923, 0.7215], ["Ti", 0.0968, 0.8065, 0.3611], ["O", 0.2604, 0.9003, 0.8321], ["Ti", 0.9462, 0.4652, 0.1181], ["O", 0.2279, 0.1662, 0.3172], ["Ti", 0.9248, 0.2746, 0.5331], ["O", 0.0218, 0.851, 0.8733], ["Ti", 0.0887, 0.5157, 0.3971], ["Ti", 0.7089, 0.4918, 0.4934], ["O", 0.9856, 0.6878, 0.4257], ["O", 0.0064, 0.1476, 0.4864], ["O", 0.8, 0.9561, 0.1178], ["Ti", 0.2979, 0.6182, 0.2013], ["Sc", 0.3291, 0.7452, 0.8934], ["Ti", 0.3837, 0.2004, 0.4123], ["Sc", 0.2859, 0.66, 0.4817], ["O", 0.032, 0.5144, 0.7279], ["O", 0.8114, 0.3946, 0.1129], ["Ti", 0.1191, 0.9793, 0.8034], ["O", 0.4, 0.5711, 0.9037], ["Sc", 0.6958, 0.0332, 0.0019], ["Sc", 0.4817, 0.8821, 0.1008], ["Ti", 0.286, 0.2261, 0.8733], ["Sc", 0.441, 0.3971, 0.6453], ["Sc", 0.2265, 0.337, 0.2025], ["O", 0.2074, 0.8158, 0.4939], ["O", 0.5541, 0.2467, 0.677], ["O", 0.3429, 0.7409, 0.0924], ["O", 0.0684, 0.071, 0.1253], ["Sc", 0.1584, 0.0381, 0.4613], ["O", 0.5478, 0.1951, 0.3978], ["O", 0.1818, 0.658, 0.8892], ["Ti", 0.986, 0.3942, 0.819], ["Sc", 0.6243, 0.1145, 0.5483], ["O", 0.5328, 0.537, 0.1588], ["O", 0.3253, 0.3705, 0.7901], ["O", 0.9548, 0.0171, 0.7414], ["Sc", 0.0063, 0.6745, 0.9391], ["Sc", 0.5855, 0.8666, 0.8036], ["O", 0.0136, 0.812, 0.2116], ["Sc", 0.9367, 0.975, 0.2215], ["O", 0.5753, 0.4669, 0.4058], ["O", 0.826, 0.4189, 0.8347], ["Sc", 0.3481, 0.968, 0.6688], ["O", 0.5355, 0.7567, 0.9614], ["O", 0.8795, 0.8369, 0.6071], ["O", 0.9547, 0.2765, 0.6998], ["O", 0.8993, 0.6332, 0.0831], ["Ti", 0.2226, 0.059, 0.1867], ["Sc", 0.9806, 0.6504, 0.6118], ["O", 0.143, 0.5817, 0.5389], ["O", 0.7831, 0.3568, 0.478], ["O", 0.9751, 0.5194, 0.2713], ["O", 0.8259, 0.0722, 0.3246], ["O", 0.0265, 0.4927, 0.9646], ["O", 0.2171, 0.4483, 0.3363], ["Sc", 0.7156, 0.347, 0.9759], ["Sc", 0.8873, 0.6868, 0.2611], ["O", 0.8883, 0.6901, 0.8015], ["O", 0.0146, 0.3962, 0.4843], ["O", 0.8154, 0.5922, 0.5898], ["O", 0.2626, 0.4911, 0.0972], ["O", 0.3622, 0.0136, 0.1243], ["Sc", 0.6893, 0.9599, 0.2838], ["O", 0.1805, 0.6692, 0.2995], ["Sc", 0.5639, 0.3562, 0.265], ["Sc", 0.8474, 0.1517, 0.7782], ["O", 0.6913, 0.18, 0.8805], ["Sc", 0.2296, 0.489, 0.9119], ["O", 0.7544, 0.9335, 0.8439], ["Sc", 0.7475, 0.5718, 0.768], ["O", 0.0566, 0.3223, 0.1365], ["O", 0.6073, 0.5088, 0.6499], ["O", 0.3933, 0.6314, 0.332], ["O", 0.5831, 0.0387, 0.1498], ["Ti", 0.0632, 0.2096, 0.0155], ["O", 0.3903, 0.5742, 0.6114], ["O", 0.5781, 0.8104, 0.2327], ["Ti", 0.5203, 0.6653, 0.6396], ["O", 0.6572, 0.7278, 0.7177], ["O", 0.3627, 0.3116, 0.5155], ["O", 0.201, 0.9376, 0.2915], ["O", 0.5654, 0.7186, 0.4908], ["Ti", 0.527, 0.5921, 0.9961], ["O", 0.7907, 0.1425, 0.6002], ["O", 0.4483, 0.2265, 0.9288], ["Sc", 0.7441, 0.77, 0.5], ["O", 0.6846, 0.9555, 0.4854], ["O", 0.7405, 0.6164, 0.3673], ["Sc", 0.567, 0.6439, 0.3095], ["O", 0.6408, 0.5128, 0.9205], ["O", 0.2576, 0.2155, 0.0601], ["O", 0.5375, 0.9902, 0.9284], ["Ti", 0.884, 0.8666, 0.7754], ["O", 0.1493, 0.108, 0.8895], ["O", 0.3493, 0.0569, 0.4964], ["Ti", 0.5206, 0.1412, 0.8045], ["O", 0.5385, 0.013, 0.6883]]}, "run_times": ["r²SCAN and HSE06 on the channel's crystal in our DFT code (8 atoms): 44 s on 16 vCPUs (Intel Xeon).", "melt, quench and vibrations of the glass with PET-MAD, 6 runs (108 atoms): 1,281 to 2,616 s each on 4 vCPUs (AMD EPYC, Intel Xeon).", "r²SCAN relaxation of the glass in our DFT code, 6 runs (108 atoms): 129 to 663 s each on 16 vCPUs (AMD EPYC, Intel Xeon).", "levels of the glass in our DFT code, once with HSE06 and twice with dielectric-dependent PBE0, 6 runs (108 atoms): 391 to 522 s each on 16 vCPUs (AMD EPYC, Intel Xeon).", "melt and quench of the insulator on the channel with PET-MAD, 10 runs (231 atoms): 575 to 1,794 s each on 16 vCPUs (AMD EPYC, Intel Xeon).", "r²SCAN relaxation of the stack in our DFT code, 10 runs (231 atoms): 480 to 847 s each on 16 vCPUs (Intel Xeon)."]}